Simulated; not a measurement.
{"formula": "Sr8Bi5As", "space_group": "I-4", "property": "Bader charges", "method": {"name": "r²SCAN+rVV10, with Bader's analysis of the density", "program": "our DFT code", "known_error": "In our tests on over 100 crystals, our DFT code's and VASP's mean charges of an element differed by 0.01 e in the median, and by about 0.3 e at most, in perchlorates, where our DFT code's match a calculation with all the electrons."}, "notes": ["A Bader charge is not an oxidation state: in a salt it's usually smaller, and in an alloy it also counts how the atoms share the space.", "Our own script averages the atoms' charges, and gives any maximum of the density on a bond between two like atoms of a non-metal or metalloid to those atoms.", "Electrons between the atoms, as in an electride, count as an atom's unless the density has a maximum there.", "The values leave out spin–orbit coupling."], "caution": "The crystal's structure or ground state is in some doubt; see the notes after the results.", "values": {"mean_charges_e": {"Sr": 1.36, "Bi": -1.77, "As": -2.0}, "mean_basin_volumes_Å3": {"Sr": 21.8, "Bi": 55.5, "As": 47.1}}, "structure": {"cell": {"a": 9.964, "c": 10.049}, "sites": [["Sr", "8g", 0.0696, 0.1912, 0.3018], ["Sr", "8g", 0.073, 0.3275, 0.9555], ["Bi", "2a", 0, 0, 0], ["Bi", "8g", 0.1223, 0.2512, 0.6289], ["As", "2c", 0, 0.5, 0.25]], "relaxed_in": "r²SCAN+rVV10", "starting_structure": "a calculated one from the Alexandria database"}, "ground_state": {"method": "r²SCAN+rVV10", "program": "our DFT code", "energy_above_hull_meV_per_atom": 35, "magnetic_order": "none"}, "notes_on_the_results": {"notes": ["The remaining notes are on the crystal's structure and ground state.", "The ground state's Fermi level lies about 0.6 eV below a gap of about 1.3 eV, with 2 holes between them for every 14 atoms.", "Spin–orbit coupling takes the ground state's density of states at the Fermi level from 0.75 to 0.37 per eV per atom. So large a change may come from a sharp peak, and is then unreliable."]}, "run_times": {"this_property": ["Our DFT code, r²SCAN+rVV10 single point with Bader charges (14 atoms, 192 k-points): 31 s on 16 vCPUs (AMD EPYC)."]}}